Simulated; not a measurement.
{"formula": "Y3Rh2Au", "space_group": "P4/mmm", "property": "Mössbauer parameters", "of": {"nucleus": "197Au"}, "method": {"name": "r²SCAN", "program": "dft", "known_error": "In our tests on ten salts, and no alloy, its splittings missed the measured ones by 0.4 mm/s on average, and by as much where they were small."}, "notes": ["The parameters are for atoms at rest. They are calculated with harder PAW data than usual. Velocities are for the γ ray of 77.3 keV. The splitting has the sign of eQVzz, for the ground level's tabulated quadrupole moment Q of +547 mb (Stone, IAEA, INDC(NDS)-0833, 2021).", "Spin–orbit coupling is left out, which can move the gradients at and beside Au. In our tests it moved some heavy elements' by next to nothing, and Bi's in Bi₂Se₃ by over half.", "The line was fitted to shifts from −1.47 to +2.45 mm/s, so one outside that range may be further off."], "values": {"sites": {"Au": {"isomer_shift_mm_per_s": null}}}, "structure": {"cell": {"a": 3.441, "c": 10.641}, "sites": [["Y", "1a", 0, 0, 0], ["Y", "2g", 0, 0, 0.3202], ["Rh", "2h", 0.5, 0.5, 0.1623], ["Au", "1d", 0.5, 0.5, 0.5]], "relaxed_in": "r²SCAN", "starting_structure": "a calculated one from the Alexandria database"}, "ground_state": {"method": "r²SCAN", "program": "dft", "energy_above_hull_meV_per_atom": 18, "magnetic_order": "none"}, "notes_on_the_results": {"notes": ["At Au the isomer shift comes out as +6.34 mm/s.", "At Au the calculation gives a quadrupole splitting of +0.03 mm/s, from Vzz = +0.24 along c and η = 0 (a coarser mesh of k-points changes it by 0.09 mm/s), with Vzz in 10²¹ V/m². The mesh changes the quadrupole splitting by more than its size, so it isn't given as a value.", "By Löwdin's projections, Au's d orbitals hold 9.61 electrons, and dxy + dx²−y² − (dxz + dyz)/2 − dz² is +0.01, with z along the axis of Vzz. These counts move charge from anions to cations, so they compare only between sites with like neighbours, and to about 0.03 electron. A positive imbalance makes Vzz more positive, but uneven p orbitals, which aren't counted, often outweigh it.", "The isomer shift is against a source in Pt, from the density at the nucleus by a straight line that is fitted to the measured shifts of 12 sites. It misses those by nearly a fifth of their range, so the shift isn't given as a value."]}, "run_times": {"this_property": ["r²SCAN single point with electric field gradients (6 atoms, 3,240 k-points, 800 eV cutoff): 23 s on 16 vCPUs (AMD EPYC).", "r²SCAN single point with electric field gradients (6 atoms, 1,452 k-points, 800 eV cutoff): 39 s on 4 vCPUs (AMD EPYC).", "r²SCAN single point (6 atoms, 726 k-points): 17 s on 4 vCPUs (AMD EPYC).", "Together these used 9.9 vCPU-minutes."]}}